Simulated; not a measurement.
{"formula": "Mg30NbVO32", "space_group": "P4/mmm", "property": "refractive index and optical absorption", "method": {"name": "r²SCAN+U by independent particles, moved to HSE06's gap, without excitons, local fields, phonons or spin–orbit coupling", "program": "dft", "known_error": "We have no test on magnets, and in our tests on 54 other crystals with direct gaps over 1.2 eV, it missed the refractive index measured below the gap by 3% on average."}, "notes": ["In a magnet one shift for all transitions is crude, and those within an ion's own shell, which colour many such crystals, are missing.", "The onsets share the error of HSE06's gap. In our tests on 44 magnetic insulators of 3d metals, HSE06 missed the measured gap, mostly an edge of absorption, by 0.7 eV on average, and was usually too wide.", "The remaining notes are on the crystal's structure and ground state.", "r²SCAN+U can choose the wrong magnetic order, or give one to a crystal that really has none."], "caution": "Some of these results are doubtful; see the notes after them.", "values": {"refractive_index_at_long_wavelengths": 1.75, "electronic_permittivity": 3.05, "refractive_index_at_589_nm": 1.77, "refractive_index_at_589_nm_by_polarisation": {"across c": 1.77, "along c": 1.76}, "birefringence_at_long_wavelengths": 0.002, "birefringence_at_589_nm": 0.003, "abbe_number": null, "onset_of_direct_absorption_at_1_per_μm_eV": 4.16, "onset_above_band_gap_eV": 1.99, "onset_of_direct_absorption_at_10_per_μm_eV": 6.58, "direct_absorption_at_589_nm_per_μm": 0, "efficiency_of_an_ideal_solar_cell_0.5_μm_thick_by_direct_absorption_percent": 0.2}, "structure": {"cell": {"a": 8.457, "c": 8.454}, "sites": [["Mg", "1a", 0, 0, 0], ["Mg", "1c", 0.5, 0.5, 0], ["Mg", "2e", 0, 0.5, 0.5], ["Mg", "2f", 0, 0.5, 0], ["Mg", "4j", 0.2502, 0.2502, 0], ["Mg", "4k", 0.2515, 0.2515, 0.5], ["Mg", "8s", 0.252, 0, 0.248], ["Mg", "8t", 0.2497, 0.5, 0.2494], ["Nb", "1b", 0, 0, 0.5], ["V", "1d", 0.5, 0.5, 0.5], ["O", "2g", 0, 0, 0.2375], ["O", "2h", 0.5, 0.5, 0.2454], ["O", "4i", 0, 0.5, 0.2478], ["O", "4l", 0.2515, 0, 0], ["O", "4m", 0.2622, 0, 0.5], ["O", "4n", 0.25, 0.5, 0], ["O", "4o", 0.2469, 0.5, 0.5], ["O", "8r", 0.25, 0.25, 0.2503]], "relaxed_in": "r²SCAN+U (U = 1 eV on V)", "starting_structure": "a calculated one from the Materials Project"}, "ground_state": {"method": "r²SCAN+U", "program": "dft", "energy_above_hull_meV_per_atom": 50, "magnetic_order": "ferrimagnetic"}, "notes_on_the_results": {"notes": ["Every transition is moved up by 0.71 eV, which makes the least direct gap 2.22 eV, as in HSE06. The band gap in HSE06 is 2.17 eV, and without phonons nothing is absorbed between the two. The calculated cell is nearly 32 copies of a smaller one, whose bands it folds together, so the least direct gap here may be an indirect gap of that smaller cell.", "The transition across r²SCAN+U's least direct gap, at Γ in this cell's folded zone, is forbidden or nearly so: its Kane energy 2|p|²/m is under 0.01 eV. No transition at that point up to 3.0 eV higher has a mean Kane energy of 1 eV.", "Direct absorption that is under 1 per μm, but can still matter in a thick piece, begins at the least direct gap of 2.22 eV.", "Some polarisation reaches 1 per μm at 4.15 eV, but from 4.36 to 5.11 eV none does, and only at 5.27 eV do they all. By axis, it is first reached at 4.15 eV across c and 5.27 eV along c. In between, the strongest absorption falls back to 0.16 per μm, at 4.42 eV.", "Up to 9 eV, the mean ε₂, smoothed by 0.1 eV, has a peak of 0.15 at 4.3 eV.", "The mean index rises by 0.0144 from 656 to 486 nm, for an Abbe number of 53.3, which doesn't count, since the crystal absorbs at or near those wavelengths.", "Sunlight (AM1.5G) offers 11.1 mA/cm² above the band gap of 2.17 eV, of which a film 500 nm thick on a mirror, with no reflection at its front, absorbs 0.1. With only the radiative loss of a perfect absorber with that gap, a film's efficiency would be 0.2%.", "A weaker band lies below the main absorption, and the onset at 1 per μm may be either's.", "HSE06 can hold up moments and open a false gap in a compound of a 4d or 5d metal that is really a metal, as many ruthenates and molybdates are.", "The remaining notes are on the crystal's structure and ground state.", "The lowest calculated mixture of competing phases rests on the fitted energy of V, with which that metal's compounds are usually off by 0.1 eV for each of its atoms, and seldom by over 0.3. Alloys and other metal-rich compounds of V are left out in r²SCAN+U, and one of them might lower the mixture.", "The crystal has moments on Nb, which has no U, and in our tests on such compounds the gap in r²SCAN+U was typically a third of HSE06's."]}, "run_times": {"this_property": ["HSE06 single point with band energies (64 atoms, 8 k-points, bands at 2 k-points, spin-polarised): 49 s on 32 vCPUs (Intel Xeon).", "r²SCAN+U single point with independent-particle optics (64 atoms, 150 k-points, 419 bands, k·p interpolation between the k-points, spin-polarised): 5.5 min on 16 vCPUs (Intel Xeon).", "r²SCAN+U single point with independent-particle optics (64 atoms, 150 k-points, 1 k-point for the optics, 92 empty bands, spin-polarised): 4.2 min on 16 vCPUs (Intel Xeon).", "Together these used 3.0 vCPU-hours."]}}